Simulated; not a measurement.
{"material": "amorphous Al₂O₃", "defect": "Ge in place of Al", "method": "These results are calculated by density functional theory, in the hybrid HSE06 unless a key names another functional. The film is modelled by 6 periodic cells, with no surface, which were chosen from 8 for a low energy and a wide gap. First the learned potential PET-MAD-S 1.6 quenched them from the melt at about 60 K/ps, with springs to keep hot anions from pairing. r²SCAN then aged each by keeping whichever of over 100 local disturbances lowered it, and r²SCAN+rVV10 relaxed it to zero stress. Plain r²SCAN then relaxed its atoms once more. Each site is a random Al atom of a cell. The film only relaxes about the defect, and isn't melted or annealed with it, so an impurity that was there during growth may be bonded otherwise. Our plane-wave PAW DFT code relaxed each charge at fixed volume and spin, first in r²SCAN (500 eV) from distorted starts and from the neighbouring charges' structures, and then in HSE06 (450 eV) from the best of those, at the k-point (¼, ¼, ¼), with Γ too for the band edges. Spin–orbit coupling and zero-point motion are left out. Charged cells have Kumagai and Oba's correction, and vertical levels that of Gake et al., both in our own code, with the film's dielectric constants from perturbation theory in r²SCAN, at Γ in one to three of its cells.", "known_error": "In our tests, mostly on vacancies, H and main-group guests in oxides and nitrides, a site's thermodynamic level in HSE06 moved by 0.05 eV in VASP at the same structures (root mean square), by 0.2 in a cell four times as large, and by 0.2 with 60% more starts, which moved a mean of six sites by 0.1. Most hardly moved, and a few by 1 eV or more. Those starts moved HSE06's vertical levels by 0.4 eV, and formation energies in both HSE06 and r²SCAN by 0.2, apart from two sites in Si₃N₄. Where we compared them, HSE06's gaps of such cells lay from about 1.5 eV under measured ones (SiO₂ and AlN) to about 1 over (Nb₂O₅), so whether a level near an edge is in a real film's gap isn't settled.", "check_against_measurements": "In HSE06, eleven vertical levels in amorphous oxides were 0.9 eV from measured absorption, photoemission and detrapping energies (root mean square), which misses our bar of 0.6, though an absorption also has the attraction that these leave out. The error in a change was 1.2 eV, against 2.1 for predicting none. HSE06's thermodynamic levels in two silicate glasses failed against redox potentials in melts: under 80% of pairs were in order, and changes were worse than predicting none. A melt compensates each charge and these cells don't, and the errors follow the defect's charge, by about 1 eV for each unit.", "definitions": "A level is the Fermi level at which two relaxed charges are equal in energy, whatever barrier lies between them. A vertical level keeps the atoms of its first charge, and has no attraction between electron and hole. Each method's edges are its own highest filled and lowest empty levels of the same cell with nothing added. They can be tail states, and they and the film's own traps can lie on the miscoordinated atoms that a fast quench leaves. U is the level at which a charge gains an electron less that at which it loses one. It is given only at sites where every carrier is on or beside the defect, and the spin on the Ge changes in both steps with no bond between anions made or broken, so its mean needn't be the difference of the mean levels. A carrier counts as spread if under about half of it lies in a sphere of 15 atoms' volume. So small a cell can't hold a shallow, hydrogen-like state. A state with no unpaired electron is spin-restricted. Each method has its own state of each charge, which is the lowest that it found, except that one with a spread carrier has to be 0.7 eV lower to count, and one with a carrier trapped elsewhere 0.5 eV. Charges that weren't tried can be lower, as the film itself can trap further carriers. A bond is any contact within 0.45 Å of the covalent radii's sum that no third atom bridges at over 80°. Formation energies have the Fermi level at the method's own valence edge, and exchange atoms with Ge and fcc Al. They leave out what the glass itself gained, where undoing the defect shows a gain. If the Ge held all the change, its formal valence would be the charge plus 3. An atom's spin or share is that in its Voronoi cell.", "charges_tried": ["+1", "0", "−1"], "site": "1 of 6", "place_angstrom": [1.97, 8.17, 0.34], "bonds_of_the_Al_that_was_there_in_r2scan": "O at 1.73, O at 1.77, O at 1.79, O at 1.81 Å", "the_host_cells_atoms_by_number_of_bonds_in_r2scan": {"Al": {"4": 16, "5": 25, "6": 3}, "O": {"3": 57, "4": 9}}, "structure_before_relaxing_made_from_the_r2scan_host": {"lattice_angstrom": [[10.449, 0.259, -0.019], [0.262, 10.756, 0.165], [-0.018, 0.166, 10.526]], "positions_angstrom": {"Al1": [6.58, 10.98, 6.12], "Al2": [1.52, 3.31, 2.31], "Al3": [10.37, 10.93, 10.51], "Al4": [8.77, 9.14, 6.63], "Al5": [0.96, 8.06, 4.69], "Al6": [7.98, 6.15, 5.68], "Al7": [7.41, 5.79, 0.95], "Al8": [1.61, 1.05, 4.25], "Al9": [8.69, 9.91, 3.99], "Al10": [6.87, 8.11, 9.58], "Al11": [3.22, 6.97, 6.41], "Al12": [0.59, 3.12, 9.96], "Al13": [7.49, 10.69, 8.89], "Al14": [7.81, 3.78, 6.49], "Al15": [9.69, 1.61, 2.25], "Al16": [3.84, 7.44, 8.91], "Al17": [6.01, 8.2, 6.85], "Al18": [8.77, 5.45, 8.91], "Al19": [4.64, 2.1, 4.0], "Al20": [2.36, 0.94, 8.54], "Al21": [9.95, 7.95, 9.27], "Al22": [9.3, 7.01, 3.03], "Al23": [0.28, 5.63, 0.72], "Al24": [6.92, 1.86, 1.5], "Al25": [3.53, 3.02, 10.41], "Al26": [8.29, 2.46, 8.82], "Al27": [2.07, 0.73, 1.0], "Al28": [0.48, 2.52, 6.94], "Al29": [1.43, 8.69, 7.69], "Al30": [2.34, 6.33, 3.1], "Al31": [4.79, 7.46, 1.51], "Al32": [3.37, 9.71, 3.6], "Al33": [5.03, 2.28, 7.23], "Al34": [3.55, 10.23, 6.75], "Al35": [7.92, 4.07, 3.42], "Al36": [2.69, 4.0, 5.0], "Al37": [4.94, 5.2, 5.42], "Al38": [5.03, 4.35, 2.28], "Al39": [3.0, 4.25, 7.91], "Al40": [9.11, 1.53, 5.36], "Al41": [6.05, 3.78, 9.64], "Al42": [5.94, 10.16, 3.1], "Al43": [8.3, 9.64, 1.15], "O44": [1.94, 4.58, 3.37], "O45": [7.37, 9.26, 7.85], "O46": [2.87, 2.28, 4.47], "O47": [5.61, 1.81, 5.51], "O48": [8.24, 3.07, 4.85], "O49": [7.26, 5.09, 9.97], "O50": [0.45, 1.38, 5.6], "O51": [5.01, 6.96, 5.99], "O52": [10.07, 8.86, 7.75], "O53": [2.48, 8.13, 3.67], "O54": [6.75, 4.95, 2.36], "O55": [8.8, 0.74, 9.12], "O56": [8.7, 5.3, 7.07], "O57": [3.09, 5.77, 5.11], "O58": [8.58, 5.74, 4.06], "O59": [0.42, 1.44, 0.49], "O60": [3.13, 1.2, 10.1], "O61": [4.38, 0.35, 3.52], "O62": [6.9, 3.4, 7.97], "O63": [2.2, 10.81, 2.81], "O64": [1.96, 10.34, 7.85], "O65": [0.55, 2.14, 3.14], "O66": [9.4, 3.76, 9.33], "O67": [7.03, 10.84, 1.94], "O68": [7.63, 7.79, 6.01], "O69": [8.44, 10.92, 6.26], "O70": [6.68, 4.94, 5.61], "O71": [0.93, 1.95, 8.52], "O72": [2.21, 3.86, 9.5], "O73": [0.57, 3.97, 1.0], "O74": [9.1, 6.2, 1.45], "O75": [1.55, 7.63, 6.25], "O76": [3.39, 8.48, 7.52], "O77": [3.28, 6.01, 8.01], "O78": [5.64, 2.51, 2.51], "O79": [9.16, 0.23, 1.28], "O80": [1.66, 3.81, 6.61], "O81": [7.11, 9.7, 10.31], "O82": [8.29, 7.22, 9.16], "O83": [4.59, 4.06, 4.02], "O84": [6.38, 7.2, 0.72], "O85": [4.09, 6.06, 2.31], "O86": [1.51, 6.75, 1.33], "O87": [4.86, 3.98, 0.5], "O88": [5.26, 9.76, 6.36], "O89": [4.51, 3.19, 8.81], "O90": [9.11, 2.58, 7.05], "O91": [0.46, 6.75, 3.66], "O92": [5.56, 7.6, 8.55], "O93": [9.7, 9.16, 10.57], "O94": [8.35, 2.8, 2.16], "O95": [4.81, 8.87, 2.59], "O96": [3.57, 1.15, 7.28], "O97": [8.56, 8.64, 2.68], "O98": [4.19, 3.9, 6.51], "O99": [6.98, 2.36, 10.28], "O100": [3.71, 7.99, 10.61], "O101": [1.62, 10.07, 10.91], "O102": [6.21, 0.95, 7.76], "O103": [2.65, 10.26, 5.2], "O104": [9.19, 0.72, 3.74], "O105": [2.79, 2.45, 1.48], "O106": [7.01, 10.05, 4.48], "O107": [9.82, 9.03, 5.05], "O108": [10.35, 6.18, 9.54], "O109": [1.44, 7.9, 9.27], "Ge110": [1.97, 8.17, 0.34]}}, "gap_in_hse06_ev": 5.67, "gap_in_r2scan_ev": 4.57, "levels": [{"charges": "+1/0", "above_valence_edge_in_hse06_ev": 3.62, "below_conduction_edge_in_hse06_ev": 2.05, "above_valence_edge_in_r2scan_ev": 2.65}, {"charges": "0/−1", "above_valence_edge_in_hse06_ev": 3.14, "below_conduction_edge_in_hse06_ev": 2.53, "above_valence_edge_in_r2scan_ev": 2.34}, {"charges": "+1/−1", "above_valence_edge_in_hse06_ev": 3.38, "below_conduction_edge_in_hse06_ev": 2.29, "above_valence_edge_in_r2scan_ev": 2.49}], "vertical_levels": [{"from_charge": "+1", "to_charge": "0", "above_valence_edge_in_hse06_ev": 5.73, "below_conduction_edge_in_hse06_ev": -0.06, "notes_on_hse06": ["Here it lies within the conduction band."]}, {"from_charge": "0", "to_charge": "+1", "above_valence_edge_in_hse06_ev": 1.09, "below_conduction_edge_in_hse06_ev": 4.58}, {"from_charge": "0", "to_charge": "−1", "above_valence_edge_in_hse06_ev": 4.91, "below_conduction_edge_in_hse06_ev": 0.76}, {"from_charge": "−1", "to_charge": "0", "above_valence_edge_in_hse06_ev": 1.54, "below_conduction_edge_in_hse06_ev": 4.13}], "u_by_charge_in_hse06_ev": {"0": -0.48}, "states_in_hse06": [{"charge": "+1", "unpaired_electrons": 0, "lowest_of_the_charges_tried_at_fermi_levels": "below 3.38 eV", "formation_energy_in_r2scan_ev": 2.37, "correction_included_in_hse06_ev": 0.3, "bonds_of_the_added_Ge": "O at 1.73, O at 1.74, O at 1.74, O at 1.82 Å", "unpaired_electrons_tried_in_either_method": [0], "starts": {"HSE06": 1, "r²SCAN": 7}, "largest_force_ev_per_angstrom": 0.019, "relaxed_positions_of_atoms_that_moved_over_0.15_angstrom": {"Al30": [2.42, 6.29, 3.29]}}, {"charge": "0", "unpaired_electrons": 1, "carriers": "on or beside the defect", "formation_energy_in_r2scan_ev": 5.01, "bonds_of_the_added_Ge": "O at 1.79, O at 1.90, O at 1.91, O at 2.01 Å", "atoms_with_most_spin": [{"atom": "Ge110", "spin": 0.48}, {"atom": "O101", "spin": 0.16, "from_the_added_atom_angstrom": 2.0, "bonds": "Al at 1.83, Al at 1.97, Ge at 2.01, Al at 2.16 Å"}, {"atom": "O86", "spin": 0.15, "from_the_added_atom_angstrom": 1.9, "bonds": "Al at 1.76, Ge at 1.91, Al at 1.98 Å"}], "unpaired_electrons_tried_in_either_method": [1], "starts": {"HSE06": 1, "r²SCAN": 12}, "largest_force_ev_per_angstrom": 0.028, "relaxed_positions_of_atoms_that_moved_over_0.15_angstrom": {"Al20": [2.28, 0.75, 8.69], "O86": [1.57, 6.61, 1.32], "O101": [1.67, 10.35, 10.45], "Ge110": [1.97, 8.27, 0.47]}}, {"charge": "−1", "unpaired_electrons": 0, "carriers": "on or beside the defect", "lowest_of_the_charges_tried_at_fermi_levels": "above 3.38 eV", "formation_energy_in_r2scan_ev": 7.35, "correction_included_in_hse06_ev": 0.13, "bonds_of_the_added_Ge": "O at 1.89, O at 1.98, O at 2.00 Å", "unpaired_electrons_tried_in_either_method": [0, 2], "starts": {"HSE06": 1, "r²SCAN": 17}, "largest_force_ev_per_angstrom": 0.034, "relaxed_positions_of_atoms_that_moved_over_0.15_angstrom": {"Al3": [10.31, 11.03, 10.41], "Al20": [2.21, 0.72, 8.71], "Al33": [4.9, 2.2, 7.23], "O64": [1.89, 10.32, 7.65], "O86": [1.62, 6.46, 1.38], "O96": [3.49, 1.07, 7.39], "O100": [3.83, 7.81, 10.58], "O101": [1.61, 10.54, 10.26], "O109": [1.45, 7.95, 9.42], "Ge110": [2.03, 8.25, 0.64]}}]}